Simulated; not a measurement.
{"formula": "CaScMg", "space_group": "P4/nmm", "property": "orbital make-up of the electronic states", "method": {"name": "r²SCAN, with Löwdin's projections of the states", "program": "our DFT code", "known_error": "In our tests on 61 crystals, our DFT code and VASP agreed within 0.05 eV on a centre and 1 point on a share nine times in ten, but another choice of orbitals often changes a share by 10 to 60% of itself, and typically moves a centre by 0.1 eV, or by 0.3 for an early metal's d and 0.7 for a metal's p."}, "notes": ["Our DFT code projects the states on free atoms' orbitals, made orthogonal by Löwdin's method, and our own script averages over energy, so counts and shares are approximate.", "A shell's centre is the mean energy of the middle 80% of its filled states, over all its element's atoms, and its marks are the means around their 10% and 90% points. Its count includes its share of the bonds, so a formally empty shell has one too.", "Energies are from the Fermi level, and states are counted down to −17 eV. A shell may have gaps between its marks, so its centre is a mean and needn't be a level. Weight in a distant band can pull a mark far out, and the centre too.", "Densities of states are of both spins, and are converged to about 5%, except beside narrow peaks and in dips. Those at the Fermi level are averaged over about 0.1 eV, so beside a steep edge they take in its tail.", "The rest of the states lies in shells that aren't named, such as most elements' outer s, or in no orbital, as between the atoms. Most metals' empty p shells aren't projected on, so their neighbours' counts and shares take in part of that weight.", "The empty d shell of Ca is projected on for the shares, and not for the counts.", "The d shells of Ca and Sc are wide enough to take in part of the neighbours' states, so their weight in the filled states and at the Fermi level can be too high.", "The remaining notes are on the crystal's structure and ground state.", "r²SCAN can give a metal moments that are too large, or that the real one lacks, and can choose the wrong order."], "values": {"filled_shells": {"Sc 3d": {"electrons_per_atom": 2.0, "centre_eV": -0.9, "lower_mark_eV": -2.3, "upper_mark_eV": -0.3}}, "states_at_the_fermi_level_per_eV_per_atom": 0.59, "mean_states_per_eV_per_atom_in_ranges_from_the_fermi_level": {"−1.5 to 0 eV": 0.8, "−0.3 to 0 eV": 0.7, "0 to 0.3 eV": 0.95, "0 to 1.5 eV": 1.21}, "shares_at_the_fermi_level_percent": {"Sc 3d": 44, "Ca 3d": 27, "the rest": 29}, "states_at_the_fermi_level_per_eV_per_atom_of_its_element": {"Ca 3d": 0.48, "Sc 3d": 0.78}}, "structure": {"origin_choice": 2, "cell": {"a": 3.744, "c": 12.581}, "sites": [["Ca", "2c", 0.25, 0.25, 0.1213], ["Sc", "2c", 0.25, 0.25, 0.428], ["Mg", "2c", 0.25, 0.25, 0.7037]], "relaxed_in": "r²SCAN", "starting_structure": "a calculated one from the Alexandria database"}, "ground_state": {"method": "r²SCAN", "program": "our DFT code", "energy_above_hull_meV_per_atom": 49, "magnetic_order": "antiferromagnetic"}, "notes_on_the_results": {"notes": ["Within 1.5 eV of the Fermi level the density of states, per eV and atom and averaged over about 0.1 eV, is highest (1.61) at +1.15 eV. Within 1.5 eV of the Fermi level it is lowest (0.46) at the lower end of that range."]}, "run_times": {"this_property": ["Our DFT code, r²SCAN single point with density of states, 2 runs (12 atoms, 300 k-points, 972-point k-mesh for the density of states, spin-polarised): 42 to 57 s each on 16 vCPUs (AMD EPYC).", "Of these, the runs added for the analysis of the shells (methods run: r²SCAN) used 11 vCPU-minutes.", "Of these, the runs added for the analysis of the Fermi level (methods run: r²SCAN) used 15 vCPU-minutes.", "A calculation may also rest on runs that weren't added for it."]}}